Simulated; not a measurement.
{"formula": "ScWN3", "space_group": "R3c", "property": "Seebeck coefficient against doping and temperature", "of": {"carriers": "electrons"}, "method": {"name": "Boltzmann equation at a constant relaxation time, on HSE06's bands with spin–orbit coupling, as our own script fitted them to its levels and r²SCAN's", "program": "The DFT code and BoltzTraP2 26.3.1", "known_error": "In our only tests with gaps over 1 eV in r²SCAN, on three oxides and TiCoSb, whose gaps reach 2.2 eV, it fell short of all 14 measured coefficients, typically by a third."}, "notes": ["BoltzTraP2 interpolated the bands from 350 k-points that symmetry leaves distinct, and misses further points near the edges by about 3 meV.", "Each mass is that of one parabolic band with as many electrons and the same conductivity or Seebeck coefficient.", "The values without an axis are for grains of all orientations side by side.", "While one sign of carrier conducts, the coefficient depends on how the relaxation time changes with energy, and not on its length. The second set of values has scattering in proportion to the density of states, which in doped crystals missed measurements by more, nearly always falling short, and sometimes had the wrong sign.", "Doping only moves the Fermi level in the static crystal's bands, which is crude at 10²¹ per cm³. Phonon drag and polarons are left out, and whether the crystal can be so doped or so heated isn't calculated.", "The remaining notes are on the crystal's structure and ground state.", "The gap in r²SCAN is typically 20 to 30% too narrow, by our tests.", "With spin–orbit coupling a gap in r²SCAN is usually too narrow, so it needn't be nearer the real one than the gap without."], "caution": "Some of these results are doubtful; see the notes after them.", "structure": {"cell": {"a": 5.318, "c": 14.16}, "sites": [["Sc", "6a", 0, 0, 0], ["W", "6a", 0, 0, 0.2207], ["N", "18b", 0.0545, 0.3402, 0.2782]], "relaxed_in": "r²SCAN", "starting_structure": "a calculated one from the Alexandria database"}, "values": {"net_doping_per_cm3": [1e+18, 1e+19, 1e+20, 1e+21], "seebeck_coefficient_microvolt_per_K": {"300 K": [-534, -338, -155, -54], "600 K": [-632, -435, -244, -104], "900 K": [-701, -503, -309, -147]}, "seebeck_coefficient_with_scattering_by_density_of_states_microvolt_per_K": {"300 K": [-481, -286, -111, 1], "600 K": [-566, -369, -177, -30], "900 K": [-621, -423, -228, -65]}, "seebeck_coefficient_by_axis_microvolt_per_K": {"a": {"300 K": [-535, -338, -156, -57], "600 K": [-636, -439, -248, -106], "900 K": [-705, -507, -313, -148]}, "c": {"300 K": [-533, -336, -152, -39], "600 K": [-619, -421, -228, -91], "900 K": [-687, -489, -296, -144]}}, "conductivity_over_relaxation_time_1e18_per_ohm_m_s": {"300 K": [0.049, 0.49, 4.7, 34], "600 K": [0.043, 0.43, 4.2, 32], "900 K": [0.037, 0.37, 3.6, 30]}, "conductivity_over_relaxation_time_by_axis_1e18_per_ohm_m_s": {"a": {"300 K": [0.055, 0.55, 5.3, 42], "600 K": [0.049, 0.49, 4.8, 39], "900 K": [0.043, 0.43, 4.2, 36]}, "c": {"300 K": [0.036, 0.36, 3.5, 20], "600 K": [0.03, 0.3, 2.9, 19], "900 K": [0.024, 0.24, 2.3, 18]}}, "fermi_level_above_the_conduction_band_bottom_eV": {"300 K": [-0.1, -0.04, 0.04, 0.21], "600 K": [-0.25, -0.13, 0.0, 0.19], "900 K": [-0.44, -0.26, -0.07, 0.16]}, "conductivity_mass_in_electron_masses": {"300 K": [0.58, 0.58, 0.6, 0.82], "600 K": [0.66, 0.66, 0.68, 0.87], "900 K": [0.77, 0.77, 0.79, 0.94]}, "seebeck_mass_in_electron_masses": {"300 K": [1.4, 1.4, 1.4, 1.8], "600 K": [1.5, 1.5, 1.5, 1.9], "900 K": [1.7, 1.7, 1.7, 2.0]}, "highest_power_factor_over_relaxation_time_1e10_W_per_m_K2_s": {"300 K": 11, "600 K": 35, "900 K": 65}, "doping_at_that_power_factor_per_cm3": {"300 K": 1e+20, "600 K": 1e+21, "900 K": 1e+21}, "seebeck_coefficient_at_that_power_factor_microvolt_per_K": {"300 K": -139, "600 K": -104, "900 K": -147}, "gap_of_these_bands_eV": 2.34}, "ground_state": {"method": "r²SCAN", "program": "dft", "energy_above_hull_meV_per_atom": 49, "magnetic_order": "none"}, "notes_on_the_results": {"notes": ["The bands are r²SCAN's, corrected by a fit to HSE06's own levels at 62 k-points. Near the edges the fit misses a point that is left out of it by about 9 meV, on average.", "The bands have a gap of 2.34 eV, against a gap of 1.71 eV in r²SCAN with spin–orbit coupling.", "Within 0.3 eV of their bottom, the conduction bands have minima at a point near k = (0.31, 0.31, 0) (6 valleys, in one spin–orbit branch) and at a point near k = (0.31, 0.3, 0.01) (6 valleys, in one spin–orbit branch, 0.19 eV higher). Here k is in the reciprocal axes of the conventional cell. Valleys with a barrier of under 15 meV between them count as one. Where the coupling parts the spins, a valley that is named for a point may lie beside it.", "The highest power factor is sought among the dopings of 10¹⁷ to 10²¹ per cm³ that give the coefficient the carriers' own sign, and leave the Fermi level within 0.5 eV of the gap. At 600 and 900 K it is still rising at one of those limits."]}, "run_times": {"this_property": ["r²SCAN+SOC single point with band energies, 5 runs (10 atoms, 108 k-points): from 12 s (bands at 44 k-points) to 22 s (bands at 109 k-points) on 16 vCPUs (AMD EPYC), summing to 84 s.", "r²SCAN+SOC single point with band energies (10 atoms, 108 k-points, bands at 10 k-points): 21 s on 4 vCPUs (AMD EPYC).", "Gaussian-process model of a hybrid's correction to the bands, 4 runs: 3 to 5 s each on 4 vCPUs (AMD EPYC), summing to 16 s.", "HSE06+SOC single point with band energies, 3 runs (10 atoms, 50 k-points, light settings): from 1.7 min (bands at 16 k-points) to 1.8 min (bands at 20 k-points) on 16 vCPUs (AMD EPYC), summing to 5.2 min.", "BoltzTraP2, band interpolation and Boltzmann transport (10 atoms, 16 bands, 350 irreducible k-points): 16 s on 4 vCPUs (AMD EPYC).", "BoltzTraP2, band interpolation and search for valleys (10 atoms, 16 bands, 350 irreducible k-points): 6 s on 4 vCPUs (AMD EPYC).", "Together these used 1.8 vCPU-hours."]}}